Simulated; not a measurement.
{"formula": "La2Rh2CuGe3", "space_group": "Amm2", "property": "surface energy and work function", "of": {"face": "(1 0 0)", "terminations": ["LaRhGe2, with LaRhCuGe at 2.10 Å beneath it as cut", "LaRhCuGe, with LaRhGe2 at 2.10 Å beneath it as cut"]}, "method": {"name": "r²SCAN on a slab", "program": "dft", "known_error": "In our r²SCAN tests, work functions were 0.2 eV too low on average and up to 0.7 (37 faces of 16 crystals), and five elements' mean surface energies within 21% of measurement; compounds' are untested."}, "notes": ["The surface stress is rough: in our test on one face of a metal, it went from 0.8 to 1.9 N/m with the mesh and the thickness.", "The slab's two sides differ, so its energy and stress are their means, and any pair of numbers is in the order of the terminations.", "The slab is bare and stoichiometric. A learned potential (PET-OMat) chose its cut and starting positions, from which r²SCAN relaxed it, with its middle held. A reconstruction may have been missed, and no other thickness was tried."], "caution": "Some of these results are doubtful; see the notes after them.", "structure": {"cell": {"a": 4.208, "b": 4.226, "c": 17.781}, "sites": [["La", "2a", 0, 0, 0], ["La", "2b", 0.5, 0, 0.2108], ["Rh", "2a", 0, 0, 0.3539], ["Rh", "2b", 0.5, 0, 0.8543], ["Cu", "2a", 0, 0, 0.639], ["Ge", "2a", 0, 0, 0.779], ["Ge", "2b", 0.5, 0, 0.4273], ["Ge", "2b", 0.5, 0, 0.5744]], "relaxed_in": "r²SCAN", "starting_structure": "a calculated one, made by putting other elements into a structure from the Materials Project or the Crystallography Open Database and relaxing it with the learned potential PET-OMat", "slab": {"atoms": 24, "thickness_A": 12.6, "surface_cell": {"a": 4.23, "b": 9.14, "gamma": 103.4}}}, "values": {"mean_surface_energy_J_per_m2": 1.38, "work_function_eV": [3.87, 3.4], "mean_tensile_surface_stress_averaged_over_directions_N_per_m": 1.3, "outer_atoms_move_out_from_slab_middle_A": [{"La": 0.18, "Rh": -0.24, "Ge": {"least": 0.05, "greatest": 0.17}}, {"La": -0.03, "Rh": -0.2, "Cu": -0.12, "Ge": 0.25}]}, "ground_state": {"method": "r²SCAN", "program": "dft", "energy_above_hull_meV_per_atom": 0, "magnetic_order": "none"}, "notes_on_the_results": {"notes": ["The slab loses the crystal's weak moments, of up to 0.04 μB, so its energy is counted from the crystal without them. A run can lose moments even where they would lower its energy, so a slab with moments may be lower.", "The cut breaks 16.0 La–Ge (3.22 to 3.26 Å), 5.3 La–Cu (3.24 Å), 5.3 La–Rh (3.30 to 3.34 Å), 5.3 Rh–Ge (2.48 to 2.49 Å), 5.3 Rh–Rh (2.98 Å) and 2.7 Cu–Ge (2.40 Å) bonds per nm², for the two new faces together."]}, "run_times": {"this_property": ["The learned potential PET-OMat, first guess at the structure, which DFT may not use (8 atoms): 11 s on 4 vCPUs (AMD EPYC).", "The learned potential PET-OMat, screening and relaxations of candidate slabs, 3 runs (at most 96 atoms): from 27 s (1 face) to 3.9 min (14 faces) on 16 vCPUs (AMD EPYC), summing to 4.9 min.", "r²SCAN relaxation in a fixed cell, 6 runs (spin-polarised, cell with vacuum): from 1.9 min (24 atoms, 36 k-points, 6 steps) to 17 min (40 atoms, 27 k-points, 9 steps) on 16 vCPUs, summing to 30 min.", "r²SCAN single point, 10 runs: from 32 s (8 atoms, 1,248 k-points) to 7.6 min (32 atoms, 91 k-points, spin-polarised, cell with vacuum) on 16 vCPUs, summing to 27 min.", "Together these used 17 vCPU-hours.", "These runs were for 4 cuts of its faces together."]}}